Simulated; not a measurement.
{"formula": "Ba3Mg2Zn4", "space_group": "C2/m", "property": "relaxed structure and formation energy", "method": {"name": "r²SCAN", "program": "dft", "known_error": "On alloys and other crystals with few anions or none in our tests, it missed measured formation enthalpies by 0.05 eV per atom and volumes by 1.5% on average. Its competing phases and elements may have used any of our builds. Put on one zero, their energies agreed within 0.13 meV per atom in nine of ten, but about one magnetic run in fifty ended in another state."}, "notes": ["A learned potential took the relaxation's first steps, and DFT finished it. No distortion of lower symmetry was looked for, except any that an order of spins or orbitals brings, so the crystal may be unstable against one.", "The hull is built from a list of measured and predicted phases of these elements, in the same method. Most of those were relaxed by a learned potential and then loosely by DFT, which in a few left the potential's cell as it was.", "The states at the Fermi level are averaged over about 0.1 eV.", "A label such as Ba1 counts that element's sites, in the structure's order.", "The formation energy is relative to bcc Ba, hcp Mg and hcp Zn.", "Our list of phases has no other structure of this formula, so none was compared."], "values": {"formation_energy_eV_per_atom": -0.156, "energy_above_hull_meV_per_atom": 28, "cohesive_energy_eV_per_atom": 1.87, "band_gap_eV": 0.0, "states_at_fermi_level_per_eV_per_atom": 0.61, "unenhanced_sommerfeld_coefficient_mJ_per_K2_per_mol_of_atoms": 1.44, "density_g_per_cm3": 4.31, "volume_Å3_per_atom": 30.94, "magnetic_order": "none", "dimensions_of_bonding": 3, "is_polar": false, "nearest_neighbours_Å": {"Mg–Zn": 2.7, "Ba–Zn": 3.4}, "neighbours": {"Ba1": "8 Zn (2 at 3.40, 4 at 3.70 and 2 at 3.75 Å), 6 Mg (2 at 3.98 and 4 at 4.13 Å) and 4 Ba at 4.51 Å", "Ba2": "6 Zn at 3.53 to 3.74 Å, 5 Ba (1 at 3.81, 2 at 4.37 and 2 at 4.51 Å) and 4 Mg (1 at 3.82, 1 at 3.93 and 2 at 3.98 Å)", "Mg": "5 Zn (2 at 2.70, 2 at 2.76 and 1 at 2.78 Å) and 7 Ba at 3.82 to 4.13 Å", "Zn1": "2 Mg at 2.70 Å, 1 Zn at 2.84 Å and 6 Ba at 3.53 to 3.75 Å", "Zn2": "3 Mg (2 at 2.76 and 1 at 2.78 Å), 3 Zn (2 at 2.78 and 1 at 2.84 Å) and 4 Ba (1 at 3.40, 2 at 3.70 and 1 at 3.74 Å)"}, "lowest_mixture_of_other_formulas": [{"formula": "Ba2Zn3", "space_group": "Immm", "share_of_atoms": 0.476, "formation_energy_eV_per_atom": -0.215, "structure_is_from": "Alexandria"}, {"formula": "BaMg2", "space_group": "P6_3/mmc", "share_of_atoms": 0.333, "formation_energy_eV_per_atom": -0.097, "structure_is_from": "the Materials Project"}, {"formula": "BaZn5", "space_group": "Cmcm", "share_of_atoms": 0.191, "formation_energy_eV_per_atom": -0.26, "structure_is_from": "the Materials Project"}], "energy_above_that_mixture_meV_per_atom": 28}, "structure": {"cell": {"a": 12.241, "b": 4.649, "c": 9.946, "beta": 100.25}, "sites": [["Ba", "2a", 0, 0, 0], ["Ba", "4i", 0.3884, 0, 0.6115], ["Mg", "4i", 0.3084, 0, 0.2109], ["Zn", "4i", 0.1128, 0, 0.673], ["Zn", "4i", 0.2611, 0, 0.9271]], "relaxed_in": "r²SCAN", "before_relaxation": {"source": "a calculated one from the Alexandria database", "space_group": "C2/m", "cell": {"a": 12.255, "b": 4.742, "c": 9.796, "beta": 99.47}, "sites": [["Ba", "2a", 0, 0, 0], ["Ba", "4i", 0.3842, 0, 0.6155], ["Mg", "4i", 0.3143, 0, 0.2154], ["Zn", "4i", 0.1042, 0, 0.6617], ["Zn", "4i", 0.264, 0, 0.9237]]}}, "notes_on_the_results": {"notes": ["The relaxed crystal is itself among the listed phases, one from Alexandria.", "No lower state came from starting with parallel or opposed spins. The relaxation ended with a net 0.10 μB in its cell of 9 atoms, which counts as only a trace, so the final run had no spin."]}, "run_times": {"relaxation_and_ground_state": ["The learned potential PET-MAD, first guess at the structure, which DFT may not use (9 atoms): 21 s on 4 vCPUs (AMD EPYC).", "r²SCAN single point, 3 runs (9 atoms): from 11 s (120 k-points, light settings) to 22 s (40 k-points, spin-polarised) on 4 vCPUs (AMD EPYC), summing to 44 s.", "r²SCAN single point, 9 runs: from 9 s to 35 s (both of those: 9 atoms, 120 k-points, spin-polarised, light settings) on 16 vCPUs (AMD EPYC), summing to 2.6 min.", "r²SCAN relaxation (9 atoms, 144 k-points, spin-polarised, 7 steps): 45 s on 16 vCPUs (AMD EPYC).", "r²SCAN single point with band energies (9 atoms, 200 k-points, bands at 234 k-points): 15 s on 16 vCPUs (AMD EPYC).", "Together these used 61 vCPU-minutes."]}}